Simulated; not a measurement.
{"material": "amorphous SiO₂/largely crystalline HfO₂ with an oxide layer of 75% Sn and 25% Sr", "family": "dipole layers between amorphous silica and largely crystalline hafnia", "design": {"dopant": "Sr", "codopant": "Sn", "share": 75}, "added_cations_1e14_per_cm2": {"Sn": 5.44, "Sr": 1.81}, "method": "Learned potentials made this structure. NEP89 quenched the two films, and PET-MAD relaxed them, and then, with every mass set to 25 u, melted the middle of the stack at 5000 K, held it at 3200 K for 4.5 ps, cooled it to 1400 K in 9 ps and then to 100 K, and relaxed it. r²SCAN at 500 eV (PAW, Γ point, dipole correction) then relaxed it for up to 12 steps, towards 0.12 eV/Å. Atoms tagged 0 stayed where the potentials put them, and those tagged 2 moved as one body. The undoped stacks' and crystalline oxides' values were calculated beforehand in the DFT code, with the same PAW files. A threshold shift is the vacuum step of a blank, which is the same stack with a layer of HfO₂, less this stack's.", "check_against_measurements": "This method missed its check: for six elements, differences between mean shifts were 0.32 V off, where 0.25 was allowed and predicting no change gives 0.44. That supports a large change's direction, and not its size. The other quantities are unchecked. No measured shift was compared for Sn. Measured with Sr alone, in other stacks: the most negative of five caps of unknown dose (Kirsch et al., Applied Physics Letters, 2008), whose shifts were 0.25 to 0.6 V in size (Sivasubramani et al., VLSI Symposium 2007).", "limits": "There is no silicon channel, gate metal or fixed charge, and the layer was put at the interface by hand. The potentials have no explicit long-range electrostatics. PET-MAD's energies favour large dipoles more than r²SCAN's do, so it probably exaggerates differences between layers. The slab's free faces can set its gap. The melt's height is fixed by an assumed volume for each oxide, which the added thickness mostly repeats.", "note": "This is one small glass. Its step scatters from glass to glass by 0.6 to 1.2 V, depending on the layer, so only the mean of many is a prediction. A state's shares are as the DFT code divides it among the atoms, and another division would give other shares.", "zero_of_the_shifts": "The blank only adds HfO₂ to HfO₂, which should shift nothing, yet its vacuum step lies 0.26 ± 0.05 V from that of the stack with no layer, for an unknown cause. So the zero of these shifts is unsure by about that much, and those from the blank were mostly more negative than the measured ones.", "threshold_shift_of_all_cells_V": {"mean": -0.288, "standard_error": 0.073, "cells": 123, "mean_from_the_stack_with_no_layer": -0.022}, "r2SCAN": {"vacuum_step_hafnia_less_silica_eV": -0.938, "slab_gap_eV": 2.93, "highest_filled_state_shares": {"Si": 0.0, "O": 0.94, "Hf": 0.06, "Sn": 0.0, "Sr": 0.0}, "lowest_empty_state_shares": {"Si": 0.06, "O": 0.59, "Hf": 0.02, "Sn": 0.32, "Sr": 0.0}, "threshold_shift_V": -0.894, "largest_force_left_eV_per_angstrom": 0.074, "dopants": {"Sn": {"effective_coordination_number": 4.72, "oxygen_bond_angstrom": 1.997, "share_of_its_oxygens_on_Si": 0.68, "share_of_its_oxygens_on_Hf": 0.36}, "Sr": {"effective_coordination_number": 6.23, "oxygen_bond_angstrom": 2.61, "share_of_its_oxygens_on_Si": 0.2, "share_of_its_oxygens_on_Hf": 0.8}}, "Si_O_Si_bridges": 38, "oxygens_on_one_Si": 20, "O_O_bonds": 0}, "structure_from_the_learned_potentials": {"cell_angstrom": [10.5, 10.5, 29.0], "elements": "Si O O O O Si O Si O O O O O O O O Si O O O O Si Si O Si Si Si Si O O O O O O O O O Si O O O Si Si O O O Si O Si Si Si Si O O Si O O O O O O O Si Si O O Si Si O Si O O Hf O O O Hf O O Hf O Hf Hf Hf O O O Hf Hf Hf O O O O O O O O O O O Hf O Hf Hf O O O Hf Hf O Hf O Hf O O O O O Hf Hf O O O O O Hf O O O O Hf Hf O Hf O O O O O O O Hf Hf O Sn Sn O O O O O Sn O O Sr O O Sn Sr Sn O O Sn O O", "tags": "1111100110011010000000000111011101111111110010011001101101101011000000012121111111212112121212121221222211211111112122222122211122122111222212221111111111111111111111", "positions_angstrom": [[1.172, 9.603, 11.355], [6.172, 4.226, 11.498], [8.908, 1.466, 11.576], [6.393, 7.943, 12.581], [3.978, 0.168, 10.101], [8.188, 0.898, 6.704], [1.486, 5.811, 5.055], [3.771, 0.209, 11.688], [0.834, 8.048, 11.063], [5.612, 6.841, 7.052], [10.018, 4.666, 8.314], [8.358, 3.536, 10.12], [8.18, 5.984, 11.236], [2.063, 1.444, 7.675], [8.722, 9.023, 10.292], [3.98, 1.221, 5.726], [5.26, 0.381, 6.297], [0.76, 6.857, 7.37], [5.217, 0.581, 7.898], [10.128, 4.132, 5.808], [8.543, 2.496, 7.031], [6.962, 6.324, 7.85], [1.515, 7.2, 5.964], [6.756, 0.891, 5.892], [4.861, 9.972, 9.006], [0.686, 4.084, 12.803], [9.591, 2.525, 10.54], [7.831, 8.851, 16.807], [9.312, 0.175, 5.73], [4.525, 4.094, 18.682], [8.037, 9.82, 12.953], [1.806, 3.173, 13.606], [3.102, 7.544, 6.178], [9.721, 1.04, 18.567], [2.628, 9.618, 12.079], [5.154, 0.019, 12.431], [6.245, 9.401, 9.631], [7.343, 3.894, 15.521], [1.366, 10.37, 9.946], [10.359, 1.768, 9.27], [6.62, 5.45, 9.197], [4.98, 7.174, 12.983], [1.259, 4.335, 5.768], [4.125, 8.691, 8.313], [1.729, 5.653, 9.577], [7.865, 5.227, 6.985], [2.407, 1.551, 6.045], [1.551, 5.433, 12.569], [5.767, 4.199, 13.07], [0.943, 5.465, 8.192], [9.067, 4.085, 7.063], [7.729, 9.162, 9.015], [4.597, 8.235, 14.19], [0.387, 9.993, 7.594], [9.232, 0.488, 12.839], [7.978, 5.375, 15.759], [1.448, 0.438, 5.349], [10.092, 4.421, 13.947], [3.957, 7.074, 11.734], [7.754, 7.709, 8.283], [0.174, 3.384, 11.441], [8.077, 10.421, 8.049], [7.365, 4.795, 10.507], [3.178, 2.308, 13.418], [0.643, 8.482, 5.412], [5.111, 9.277, 5.973], [0.287, 9.986, 5.971], [4.492, 8.036, 6.856], [2.027, 2.975, 5.311], [0.948, 0.635, 8.595], [1.867, 4.512, 7.272], [9.376, 1.208, 14.243], [8.542, 9.692, 22.406], [1.966, 4.856, 18.357], [4.661, 9.685, 23.892], [8.177, 2.41, 20.273], [2.804, 3.026, 18.675], [5.906, 3.737, 16.244], [6.128, 0.769, 15.027], [2.306, 0.74, 16.37], [8.155, 2.722, 16.318], [6.671, 7.961, 20.03], [0.707, 0.93, 23.503], [4.236, 8.309, 16.353], [7.427, 0.943, 22.123], [0.622, 8.043, 18.157], [2.468, 9.086, 15.857], [5.959, 0.938, 23.517], [2.17, 8.052, 19.746], [3.299, 6.176, 22.412], [6.064, 9.855, 19.647], [1.852, 9.678, 23.931], [0.674, 6.555, 15.512], [4.662, 6.179, 23.894], [5.783, 6.557, 19.07], [1.854, 6.175, 23.931], [1.138, 2.852, 20.001], [7.107, 6.191, 23.945], [1.857, 2.676, 23.93], [8.29, 6.613, 20.322], [4.712, 4.435, 21.929], [0.71, 7.928, 23.508], [4.708, 0.933, 21.931], [0.709, 4.428, 23.507], [0.322, 4.712, 19.799], [6.098, 1.632, 18.424], [4.664, 2.687, 23.886], [3.904, 6.357, 16.439], [5.427, 1.796, 16.523], [9.71, 7.989, 19.682], [2.19, 0.856, 18.55], [4.364, 0.443, 19.338], [3.221, 6.401, 20.289], [7.773, 0.781, 19.263], [9.954, 0.942, 21.919], [3.486, 2.482, 16.831], [9.959, 7.936, 21.924], [4.712, 7.927, 21.934], [9.912, 9.691, 23.877], [5.958, 4.438, 23.519], [8.545, 6.191, 22.412], [9.403, 4.651, 18.65], [7.43, 7.939, 22.126], [7.107, 2.689, 23.939], [7.104, 9.689, 23.936], [8.472, 9.57, 20.322], [3.974, 5.928, 18.46], [3.32, 9.617, 20.363], [2.181, 0.928, 22.115], [9.913, 6.186, 23.885], [3.74, 2.172, 20.183], [8.543, 2.692, 22.408], [3.298, 9.679, 22.414], [0.672, 9.432, 20.235], [0.605, 0.909, 19.931], [4.286, 0.023, 17.21], [9.956, 4.44, 21.923], [2.185, 7.926, 22.122], [7.429, 4.445, 22.128], [2.181, 4.427, 22.117], [7.073, 3.727, 13.91], [9.915, 2.688, 23.879], [5.96, 7.935, 23.521], [3.297, 2.679, 22.409], [4.471, 3.3, 13.475], [9.402, 6.162, 14.693], [9.589, 1.367, 16.253], [7.94, 8.145, 18.287], [3.182, 1.213, 14.595], [3.123, 1.672, 11.948], [8.082, 10.457, 17.063], [0.084, 10.194, 12.381], [0.585, 8.387, 16.232], [3.511, 8.077, 18.248], [0.398, 10.344, 16.176], [2.015, 4.545, 15.763], [9.028, 8.156, 15.91], [0.892, 2.297, 16.437], [2.135, 6.628, 11.186], [7.064, 4.325, 19.175], [6.19, 9.707, 13.874], [9.501, 7.447, 13.262], [0.635, 6.641, 20.193], [8.287, 7.884, 11.827], [6.401, 8.636, 16.019], [5.333, 5.707, 13.536]]}, "structure_after_r2SCAN": {"cell_angstrom": [10.5, 10.5, 29.0], "elements": "Si O O O O Si O Si O O O O O O O O Si O O O O Si Si O Si Si Si Si O O O O O O O O O Si O O O Si Si O O O Si O Si Si Si Si O O Si O O O O O O O Si Si O O Si Si O Si O O Hf O O O Hf O O Hf O Hf Hf Hf O O O Hf Hf Hf O O O O O O O O O O O Hf O Hf Hf O O O Hf Hf O Hf O Hf O O O O O Hf Hf O O O O O Hf O O O O Hf Hf O Hf O O O O O O O Hf Hf O Sn Sn O O O O O Sn O O Sr O O Sn Sr Sn O O Sn O O", "tags": "1111100110011010000000000111011101111111110010011001101101101011000000012121111111212112121212121221222211211111112122222122211122122111222212221111111111111111111111", "positions_angstrom": [[1.227, 9.606, 11.343], [6.196, 4.208, 11.449], [8.946, 1.446, 11.531], [6.475, 7.932, 12.501], [3.962, 0.149, 10.083], [8.188, 0.898, 6.704], [1.486, 5.811, 5.055], [3.827, 0.207, 11.672], [0.9, 8.052, 11.03], [5.612, 6.841, 7.052], [10.018, 4.666, 8.314], [8.371, 3.518, 10.079], [8.222, 5.962, 11.184], [2.063, 1.444, 7.675], [8.756, 9.027, 10.256], [3.98, 1.221, 5.726], [5.26, 0.381, 6.297], [0.76, 6.857, 7.37], [5.217, 0.581, 7.898], [10.128, 4.132, 5.808], [8.543, 2.496, 7.031], [6.962, 6.324, 7.85], [1.515, 7.2, 5.964], [6.756, 0.891, 5.892], [4.861, 9.972, 9.006], [0.75, 4.067, 12.74], [9.607, 2.521, 10.506], [7.959, 8.882, 16.64], [9.312, 0.175, 5.73], [4.652, 4.092, 18.526], [8.124, 9.799, 12.929], [1.862, 3.145, 13.53], [3.102, 7.544, 6.178], [9.858, 1.034, 18.413], [2.674, 9.633, 12.086], [5.236, 0.0, 12.354], [6.25, 9.402, 9.624], [7.47, 3.925, 15.429], [1.386, 10.383, 9.94], [10.362, 1.766, 9.233], [6.619, 5.444, 9.183], [5.057, 7.181, 12.896], [1.259, 4.335, 5.768], [4.125, 8.691, 8.313], [1.746, 5.651, 9.564], [7.865, 5.227, 6.985], [2.407, 1.551, 6.045], [1.651, 5.402, 12.512], [5.829, 4.212, 13.026], [0.943, 5.465, 8.192], [9.067, 4.085, 7.063], [7.732, 9.164, 9.008], [4.658, 8.254, 14.077], [0.387, 9.993, 7.594], [9.288, 0.487, 12.801], [8.06, 5.43, 15.643], [1.448, 0.438, 5.349], [10.174, 4.432, 13.888], [4.034, 7.073, 11.642], [7.754, 7.709, 8.283], [0.202, 3.383, 11.387], [8.077, 10.421, 8.049], [7.388, 4.779, 10.471], [3.254, 2.32, 13.345], [0.643, 8.482, 5.412], [5.111, 9.277, 5.973], [0.287, 9.986, 5.971], [4.492, 8.036, 6.856], [2.027, 2.975, 5.311], [0.948, 0.635, 8.595], [1.867, 4.512, 7.272], [9.449, 1.246, 14.179], [8.693, 9.684, 22.23], [2.105, 4.867, 18.192], [4.812, 9.677, 23.716], [8.332, 2.413, 20.102], [2.937, 3.041, 18.526], [6.048, 3.758, 16.172], [6.24, 0.83, 14.883], [2.43, 0.731, 16.256], [8.331, 2.798, 16.228], [6.789, 7.963, 19.882], [0.858, 0.923, 23.327], [4.351, 8.33, 16.228], [7.578, 0.935, 21.946], [0.733, 8.045, 17.99], [2.585, 9.096, 15.718], [6.11, 0.93, 23.34], [2.3, 8.043, 19.602], [3.45, 6.168, 22.236], [6.198, 9.861, 19.506], [2.003, 9.67, 23.754], [0.807, 6.585, 15.364], [4.812, 6.172, 23.717], [5.918, 6.57, 18.892], [2.005, 6.168, 23.754], [1.263, 2.851, 19.835], [7.258, 6.184, 23.768], [2.007, 2.669, 23.753], [8.408, 6.61, 20.14], [4.862, 4.428, 21.752], [0.86, 7.921, 23.331], [4.858, 0.925, 21.755], [0.859, 4.421, 23.33], [0.456, 4.716, 19.626], [6.231, 1.644, 18.302], [4.815, 2.68, 23.709], [4.033, 6.376, 16.284], [5.555, 1.811, 16.411], [9.833, 7.976, 19.506], [2.343, 0.858, 18.417], [4.502, 0.46, 19.221], [3.361, 6.393, 20.124], [7.899, 0.777, 19.125], [10.105, 0.935, 21.743], [3.627, 2.473, 16.693], [10.11, 7.929, 21.747], [4.862, 7.92, 21.758], [10.062, 9.684, 23.701], [6.109, 4.43, 23.342], [8.696, 6.184, 22.235], [9.553, 4.69, 18.463], [7.58, 7.932, 21.95], [7.258, 2.682, 23.762], [7.255, 9.682, 23.759], [8.609, 9.56, 20.146], [4.113, 5.927, 18.304], [3.463, 9.612, 20.195], [2.332, 0.92, 21.939], [10.064, 6.178, 23.708], [3.857, 2.191, 20.049], [8.694, 2.685, 22.231], [3.448, 9.671, 22.237], [0.806, 9.427, 20.063], [0.744, 0.903, 19.786], [4.438, 0.011, 17.07], [10.107, 4.432, 21.746], [2.336, 7.919, 21.946], [7.58, 4.437, 21.951], [2.332, 4.42, 21.94], [7.16, 3.748, 13.826], [10.066, 2.68, 23.703], [6.111, 7.928, 23.344], [3.448, 2.672, 22.232], [4.528, 3.328, 13.445], [9.516, 6.184, 14.613], [9.73, 1.402, 16.176], [8.038, 8.165, 18.107], [3.283, 1.187, 14.476], [3.22, 1.694, 11.875], [8.191, 10.487, 16.907], [0.14, 10.188, 12.362], [0.712, 8.41, 16.08], [3.615, 8.071, 18.091], [0.524, 10.364, 16.038], [2.174, 4.598, 15.626], [9.16, 8.186, 15.747], [1.042, 2.307, 16.333], [2.198, 6.634, 11.148], [7.209, 4.33, 18.991], [6.275, 9.714, 13.807], [9.633, 7.401, 13.129], [0.765, 6.638, 20.023], [8.36, 7.861, 11.768], [6.537, 8.677, 15.817], [5.395, 5.722, 13.474]]}, "run_times": ["melt and quench of 2 cells with the learned potential PET-MAD, 64 runs (166 atoms): 2,169 to 5,450 s each on 4 vCPUs (AMD EPYC, Intel Xeon).", "r²SCAN relaxation, 127 runs (166 atoms): 110 to 1,096 s each on 16 vCPUs (AMD EPYC, Intel Xeon).", "HSE06 single point, 4 runs (166 atoms): 696 to 1,161 s each on 16 vCPUs (Intel Xeon)."]}